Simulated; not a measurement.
{"formula": "HfTiPd2Sn2", "space_group": "Pm", "property": "electric field gradients and quadrupole couplings", "method": {"name": "r²SCAN", "program": "dft", "known_error": "In our tests on 74 crystals, 83 quadrupole couplings of various elements lay typically 10% from the measured ones, and within 25% four times in five, though small ones can be far off."}, "notes": ["The gradients are for atoms at rest. Vzz is the tensor's principal value of largest size. A coupling is the size of eQVzz/h, for the isotope's tabulated quadrupole moment Q (Stone, IAEA, INDC(NDS)-0833, 2021). A site's number counts its element's sites in the structure's order.", "Spin–orbit coupling is left out, which can move the gradients at and beside Hf and Sn. In our tests it moved some heavy elements' by next to nothing, and Bi's in Bi₂Se₃ by over half.", "The remaining notes are on the crystal's structure and ground state.", "In an intermetallic compound, boride, carbide or silicide of a transition metal, the gap in r²SCAN can be too wide as well as too narrow."], "caution": "Some of these results are doubtful; see the notes after them.", "structure": {"cell": {"a": 8.839, "b": 4.422, "c": 13.256, "beta": 109.47}, "sites": [["Hf", "1a", 0, 0, 0], ["Hf", "1a", 0.2501, 0, 0.4982], ["Hf", "1a", 0.501, 0, 0], ["Hf", "1b", 0.1241, 0.5, 0.748], ["Ti", "1a", 0.7483, 0, 0.4971], ["Ti", "1b", 0.3759, 0.5, 0.2499], ["Ti", "1b", 0.6243, 0.5, 0.7471], ["Ti", "1b", 0.8748, 0.5, 0.25], ["Pd", "1a", 0.1864, 0, 0.8739], ["Pd", "1a", 0.4391, 0, 0.3722], ["Pd", "1a", 0.6873, 0, 0.8714], ["Pd", "1a", 0.9342, 0, 0.373], ["Pd", "1b", 0.0632, 0.5, 0.1283], ["Pd", "1b", 0.3157, 0.5, 0.6237], ["Pd", "1b", 0.5658, 0.5, 0.1279], ["Pd", "1b", 0.8083, 0.5, 0.6211], ["Sn", "1a", 0.1255, 0, 0.2506], ["Sn", "1a", 0.3783, 0, 0.7488], ["Sn", "1a", 0.6261, 0, 0.2508], ["Sn", "1a", 0.8693, 0, 0.7449], ["Sn", "1b", 0.2517, 0.5, 0.0028], ["Sn", "1b", 0.5021, 0.5, 0.4963], ["Sn", "1b", 0.7501, 0.5, 0.9988], ["Sn", "1b", 0.9952, 0.5, 0.4968]], "relaxed_in": "r²SCAN", "starting_structure": "a calculated one from the Open Quantum Materials Database"}, "values": {"sites": {"Hf1": {"Vzz_1e21_V_per_m2": -0.47, "asymmetry": 0.8, "isotope": "177Hf", "quadrupole_coupling_size_MHz": 38.4, "highest_NQR_line_MHz": 7.67}, "Hf2": {"Vzz_1e21_V_per_m2": -1.94, "asymmetry": 0.5, "isotope": "177Hf", "quadrupole_coupling_size_MHz": 158, "highest_NQR_line_MHz": 33.0}, "Hf3": {"Vzz_1e21_V_per_m2": -0.95, "asymmetry": 0.26, "isotope": "177Hf", "quadrupole_coupling_size_MHz": 77.4, "highest_NQR_line_MHz": 16.5}, "Hf4": {"Vzz_1e21_V_per_m2": 1.04, "asymmetry": 0.68, "isotope": "177Hf", "quadrupole_coupling_size_MHz": 84.5, "highest_NQR_line_MHz": 17.2}, "Ti1": {"Vzz_1e21_V_per_m2": -0.23, "asymmetry": 0.84, "Vzz_axis": "at 54° to its shortest bond (to Pd)", "isotope": "49Ti", "quadrupole_coupling_size_MHz": 1.38, "highest_NQR_line_MHz": 0.273}, "Ti2": {"Vzz_1e21_V_per_m2": 0.048, "asymmetry": 0.59, "Vzz_axis": "at 55° to its shortest bond (to Pd)", "isotope": "49Ti", "quadrupole_coupling_size_MHz": 0.288, "highest_NQR_line_MHz": 0.059}, "Ti3": {"Vzz_1e21_V_per_m2": 0.4, "asymmetry": 0.68, "Vzz_axis": "at 64° to its shortest bond (to Pd)", "isotope": "49Ti", "quadrupole_coupling_size_MHz": 2.38, "highest_NQR_line_MHz": 0.485}, "Ti4": {"Vzz_1e21_V_per_m2": 0.25, "asymmetry": 0.47, "Vzz_axis": "at 55° to its shortest bond (to Pd)", "isotope": "49Ti", "quadrupole_coupling_size_MHz": 1.51, "highest_NQR_line_MHz": 0.315}, "Pd1": {"Vzz_1e21_V_per_m2": null}, "Pd2": {"Vzz_1e21_V_per_m2": null}, "Pd3": {"Vzz_1e21_V_per_m2": null}, "Pd4": {"Vzz_1e21_V_per_m2": null}, "Pd5": {"Vzz_1e21_V_per_m2": null}, "Pd6": {"Vzz_1e21_V_per_m2": null}, "Pd7": {"Vzz_1e21_V_per_m2": null}, "Pd8": {"Vzz_1e21_V_per_m2": null}, "Sn1": {"Vzz_1e21_V_per_m2": -3.29, "asymmetry": 0.45}, "Sn2": {"Vzz_1e21_V_per_m2": -1.69, "asymmetry": 0.12}, "Sn3": {"Vzz_1e21_V_per_m2": -1.75, "asymmetry": 0.49}, "Sn4": {"Vzz_1e21_V_per_m2": 1.21, "asymmetry": 0.65}, "Sn5": {"Vzz_1e21_V_per_m2": 1.75, "asymmetry": 0.2}, "Sn6": {"Vzz_1e21_V_per_m2": -1.36, "asymmetry": 0.98}, "Sn7": {"Vzz_1e21_V_per_m2": 3.31, "asymmetry": 0.03}, "Sn8": {"Vzz_1e21_V_per_m2": 1.58, "asymmetry": 0.36}}}, "ground_state": {"method": "r²SCAN", "program": "dft", "energy_above_hull_meV_per_atom": 6, "magnetic_order": "none"}, "notes_on_the_results": {"notes": ["In 10²¹ V/m², Vzz comes out as +0.17 (asymmetry 0.76) at Pd1, −0.96 (asymmetry 0.22) at Pd2, −1.27 (asymmetry 0.86) at Pd3, −0.91 (asymmetry 0.18) at Pd4, −1.41 (asymmetry 0.81) at Pd5, +1.25 (asymmetry 0.08) at Pd6, −1.41 (asymmetry 0.74) at Pd7 and −0.8 (asymmetry 0.06) at Pd8. That isn't given as a value, since it's what is left of large parts that cancel, on which our codes have disagreed.", "Where the asymmetry is near 1, Vzz's sign and axis say little."]}, "run_times": {"this_property": ["r²SCAN single point with electric field gradients (24 atoms, 72 k-points): 74 s on 16 vCPUs (AMD EPYC)."]}}